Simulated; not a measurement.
{"formula": "LiTlCl4", "space_group": "C2/m", "property": "band gap", "method": {"name": "HSE06, without phonons or spin–orbit coupling, but for the values that name the coupling", "program": "dft", "known_error": "In our tests on 150 semiconductors to which it gave 1 to 4 eV, HSE06 missed the measured gap by 0.3 eV on average, and was up to about 1 eV too narrow in ionic ones."}, "notes": ["The change that spin–orbit coupling makes to the gap is from HSE06 made self-consistent with it.", "Coordinates of k are in the reciprocal axes of the conventional cell."], "caution": "The crystal's structure or ground state is in some doubt; see the notes after the results.", "structure": {"cell": {"a": 13.167, "b": 3.846, "c": 6.352, "beta": 117.42}, "sites": [["Li", "2a", 0, 0, 0], ["Tl", "2d", 0, 0.5, 0.5], ["Cl", "4i", 0.1278, 0, 0.7994], ["Cl", "4i", 0.3826, 0, 0.714]], "relaxed_in": "r²SCAN+rVV10", "starting_structure": "a calculated one from the Alexandria database"}, "values": {"band_gap_eV": 3.25, "gap_type": "indirect", "valence_top_at": "zone-boundary point k = (1, 0, 0)", "conduction_bottom_at": "Γ", "least_direct_gap_eV": 3.3, "least_direct_gap_at": "Γ", "band_gap_with_spin_orbit_eV": 3.25, "least_direct_gap_with_spin_orbit_eV": 3.31}, "ground_state": {"method": "r²SCAN+rVV10", "program": "dft", "energy_above_hull_meV_per_atom": 1, "band_gap_eV": 2.44, "band_gap_with_spin_orbit_eV": 2.45, "magnetic_order": "none"}, "notes_on_the_results": {"notes": ["The remaining notes are on the crystal's structure and ground state.", "Learned potentials relaxed some other structures of this formula and put them higher, and DFT didn't calculate them, so one may still be lower."]}, "run_times": {"this_property": ["HSE06 single point with band energies, 2 runs (6 atoms): 6 s (36 k-points, bands at 1 k-point) and 10 s (72 k-points, bands at 5 k-points) on 16 vCPUs.", "HSE06+SOC single point with band energies (6 atoms, 36 k-points, bands at 1 k-point): 14 s on 16 vCPUs (AMD EPYC).", "Together these used 8.0 vCPU-minutes."]}}